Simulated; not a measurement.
{"fragment": "CH2CHNH2", "formula": "C2H5N", "face": "NiSi(010)", "about": "Part of a network of reactions for the thermal atomic layer deposition of NiSi on itself. The slab was cut from the crystal at rev-vdW-DF2's lattice (a = 5.156, b = 3.364, c = 5.600 Å), and is 6.7 Å thick, with its lowest 40% of atoms held and Ni and Si outermost. In rev-vdW-DF2 its surface energy is 16% above that of the lowest face that was tried, (111), at chemical potentials midway between those of the film's equilibria with its two neighbouring solids. In rev-vdW-DF2's tests of this slab with Cl, CO and an adatom, a finer k-mesh than the energies' moved an energy of adsorption by up to 0.01 eV (0.9%), a wider cell (where the site was the same) by 0.05 eV (3.9%), and more held layers by 0.03 eV (2.3%), where the percentages are of those energies' mean size. Large adsorbates in the wide cell also shift the top atoms sideways, by up to 0.5 Å, which those tests don't cover. ", "method": "Plane-wave PAW DFT. rev-vdW-DF2 made the structures and vibrations, from starts that learned potentials proposed, and r²SCAN+rVV10, optB88-vdW and RPBE are single points on those structures. optB88-vdW is close kin to rev-vdW-DF2, so their agreement shows little, and RPBE has no dispersion, so it binds large fragments too weakly. A star marks what is adsorbed. Each fragment is alone in its cell on a clean face, where a film that grows is crowded and rough. Energies are electronic, with no zero-point energy unless they say so. The slab is Ni40Si40, with its lowest 32 atoms held, in a cell of 1.16 nm² by 22.5 Å, with a dipole correction. Its k-mesh is 2×2 shifted for structures and 3×3 shifted for energies, which are extrapolated from a Gaussian smearing of 0.2 eV. Each energy had a search for lower electronic states. rev-vdW-DF2's also tested for a magnet, and the other methods have spin only where it found one. Free molecules and solids were relaxed in rev-vdW-DF2 too, in cells and meshes of their own, and each method has one cutoff for them and the slab. Atoms count as bonded within 1.22 times the sum of their covalent radii plus 0.1 Å, and hollows of different stacking aren't told apart. Wavenumbers are with the slab held still, so by the reduced mass the stretch of a bond to one of its atoms is too low, by up to about half where that atom is much the lighter.", "search": "The learned potential PET-MAD relaxed 112 starts, which were made by docking it at random sites. It then tried 64 changes to the lowest. Another learned potential relaxed 144 more starts. DFT relaxed 2 of the proposed structures.", "known_errors": ["Against 9 binding energies of H, O and small molecules on Ru, Rh and Ir, derived from measurements, the mean absolute error was 0.33 eV (29% of the mean size) in rev-vdW-DF2, 0.49 (43%) in r²SCAN+rVV10, 0.33 (29%) in optB88-vdW and 0.29 (25%) in RPBE. In rev-vdW-DF2, all of them were too strong. RPBE's error is mostly that of NH₃ and two alkanes, which it binds too weakly or not at all. In rev-vdW-DF2, 7 differences between them of over 0.2 eV (0.61 on average) were 25% off, and 100% had the right sign. So rev-vdW-DF2 missed our pass mark (0.2 eV and 25%, with differences under 50% off and 85% right in sign). Trends between faces are barely tested. No measured case had a halogen, a precursor or a large ligand, or was on Mo or a compound.", "A random 75 early fragments were searched again, about three times as hard and from another seed. In rev-vdW-DF2 that found a state over 0.1 eV lower (3% of a mean formation energy) in 6 of them, by at most 0.8 eV. The larger ones among them had had about 50 to 65 starts on PET-MAD, where later ones have 112."], "adsorption_energy_eV": {"reaction": "CH2CHNH2(g) → CH2CHNH2*", "rev-vdW-DF2": -2.4, "r²SCAN+rVV10": -2.82, "optB88-vdW": -2.34, "RPBE": -1.35, "range": "1.47 eV, 66% of their mean size (0.48 eV without RPBE)", "signs": "agree"}, "formation_energy_eV": {"reaction": "2 CH4(g) + NH3(g) → CH2CHNH2* + 3 H2(g)", "rev-vdW-DF2": 0.39, "r²SCAN+rVV10": 0.31, "optB88-vdW": 0.42, "RPBE": 1.67, "range": "1.36 eV, 195% of their mean size (0.11 eV without RPBE)", "signs": "agree"}, "desorption": {"about": "Whole, by detailed balance with an ideal gas, assuming that every collision sticks with no barrier, on 15 sites a nm². It may react sooner. The adsorbate's atoms vibrate harmonically on a rigid slab, with imaginary modes and those under 50 cm⁻¹ raised to that, which understates the entropy of what is loosely bound.", "°C": [200, 300, 400], "rev-vdW-DF2_zero_point_change_on_adsorbing_eV": 0.1, "free_energy_of_adsorption_at_10_Pa_eV": {"rev-vdW-DF2": [-0.91, -0.61, -0.31], "r²SCAN+rVV10": [-1.33, -1.03, -0.73], "optB88-vdW": [-0.85, -0.55, -0.25], "RPBE": [0.14, 0.44, 0.74]}, "log10_rate_constant_per_s": {"rev-vdW-DF2": [-5.6, -1.3, 1.7], "r²SCAN+rVV10": [-10.1, -5.0, -1.5], "optB88-vdW": [-5.0, -0.8, 2.1], "RPBE": [5.6, 7.9, 9.6], "range": [15.7, 12.9, 11.1], "range_without_RPBE": [5.1, 4.2, 3.6]}}, "in_rev-vdW-DF2": {"bonded": "C to 1 Si (×2); N to 1 Ni", "bonds_to_the_slab_Å": {"C1–Si(s)": [1.94], "C4–Si(s)": [1.97], "N6–Ni(s)": [2.06]}, "own_bonds_Å": {"C1–H2": 1.1, "C1–H3": 1.11, "C1–C4": 1.52, "C4–H5": 1.11, "C4–N6": 1.49, "N6–H7": 1.03, "N6–H8": 1.03}, "bader_charge_e": -1.14, "bader_charges_e": {"C1": -0.61, "H2": 0.01, "H3": 0.0, "C4": -0.29, "H5": 0.01, "N6": -0.98, "H7": 0.36, "H8": 0.36}, "work_function_eV": {"clean": 5.01, "with_it": 4.28}, "d_band_centre_of_the_bonded_atoms_when_clean_eV": -1.77, "largest_move_of_a_slab_atom_Å": 0.19, "wavenumbers_cm-1": "187 257 258 326 439 489 596 637 743 874 960 1007 1024 1064 1151 1230 1252 1383 1565 2889 2908 2967 3249 3338", "poses_and_their_eV_above_it_on_the_structures_mesh": [["C to 1 Si (×2); N to 1 Ni", 0.0], ["C to 1 Si (×2); N to 1 Ni", 0.32]], "structure_Å": "C1 0.00 0.00 1.67; H2 1.00 -0.45 1.67; H3 -0.54 -0.39 2.55; C4 0.07 1.52 1.69; H5 0.60 1.90 2.59; N6 -1.35 1.98 1.71; H7 -1.82 1.62 2.56; H8 -1.41 3.01 1.77; Si(s) -0.97 -0.37 0.04; Si(s) 1.03 2.16 0.10; Ni(s) -2.47 1.41 0.08"}, "run_times": ["a search for a fragment's poses with the learned potential PET-MAD (88 atoms): 421 s on 16 vCPUs (Intel Xeon).", "relaxations with a learned potential, and not DFT (88 atoms): 29 s on one shared H100.", "rev-vdW-DF2 relaxation of a slab, 3 runs (80 to 88 atoms): 40 to 91 s each on 16 vCPUs (AMD EPYC, Intel Xeon).", "rev-vdW-DF2 single point on a slab, with a search for lower electronic states, 3 runs (80 to 88 atoms): 25 to 873 s each on 16 vCPUs (AMD EPYC, Intel Xeon).", "r²SCAN+rVV10 single point on a slab, with a search for lower electronic states, 2 runs (80 to 88 atoms): 143 to 243 s each on 16 vCPUs (AMD EPYC, Intel Xeon).", "optB88-vdW single point on a slab, with a search for lower electronic states, 2 runs (80 to 88 atoms): 48 to 51 s each on 16 vCPUs (AMD EPYC, Intel Xeon).", "RPBE single point on a slab, with a search for lower electronic states, 2 runs (80 to 88 atoms): 28 to 54 s each on 16 vCPUs (AMD EPYC).", "rev-vdW-DF2 force constants of an adsorbate by finite differences in the DFT code, 2 runs (88 atoms): 386 to 691 s each on 16 vCPUs (AMD EPYC, Intel Xeon)."]}